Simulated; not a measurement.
{"formula": "Zr23S32", "space_group": "P1", "property": "surface energy and work function", "of": {"face": "(0 0 1)", "terminations": ["Zr3S4, with 3 Zr at 2.48 Å beneath it as cut", "Zr3S4, with Zr2S4 at 2.62 Å beneath it as cut"]}, "method": {"name": "r²SCAN on a slab", "program": "dft", "known_error": "In our r²SCAN tests, work functions were 0.2 eV too low on average and up to 0.7 (37 faces of 16 crystals), and five elements' mean surface energies within 21% of measurement; compounds' are untested."}, "notes": ["The surface stress is rough: in our test on one face of a metal, it went from 0.8 to 1.9 N/m with the mesh and the thickness.", "The cut breaks 11.2 Zr–S (2.56 to 2.77 Å) bonds per nm², for the two new faces together.", "The slab's two sides differ, so its energy and stress are their means, and any pair of numbers is in the order of the terminations.", "The slab is bare and stoichiometric. A learned potential (PET-OMat) chose its cut and starting positions, from which r²SCAN relaxed it, with its middle held. A reconstruction may have been missed, and no other thickness was tried."], "caution": "The crystal's structure or ground state is in some doubt; see the notes after the results.", "values": {"mean_surface_energy_J_per_m2": 0.53, "work_function_eV": [3.79, 3.61], "mean_tensile_surface_stress_averaged_over_directions_N_per_m": 2.3, "outer_atoms_move_out_from_slab_middle_A": [{"S": {"least": 0.11, "greatest": 0.31}, "Zr": {"least": -0.25, "greatest": -0.05}}, {"Zr": {"least": -0.26, "greatest": -0.12}, "S": {"least": 0.04, "greatest": 0.35}}]}, "structure": {"cell": {"a": 7.309, "b": 7.325, "c": 20.822, "alpha": 89.9, "beta": 90.27, "gamma": 90.64}, "sites": [["Zr", "1a", 0, 0, 0], ["Zr", "1a", 0.056, 0.4905, -0.0084], ["Zr", "1a", 0.0212, 0.9917, 0.2398], ["Zr", "1a", 0.0232, 0.4699, 0.5052], ["Zr", "1a", 0.0108, 0.9883, 0.499], ["Zr", "1a", 0.0337, 0.4809, 0.2435], ["Zr", "1a", 0.0391, 0.4952, 0.749], ["Zr", "1a", 0.2619, 0.2396, 0.1272], ["Zr", "1a", 0.2528, 0.2456, 0.6163], ["Zr", "1a", 0.2829, 0.7346, 0.872], ["Zr", "1a", 0.2924, 0.7278, 0.3696], ["Zr", "1a", 0.2823, 0.2558, 0.3664], ["Zr", "1a", 0.5209, 0.9778, 0.7512], ["Zr", "1a", 0.5119, 0.5068, 0.752], ["Zr", "1a", 0.5541, 0.9899, 0.9934], ["Zr", "1a", 0.547, 0.9878, 0.5028], ["Zr", "1a", 0.4952, 0.502, 0.9915], ["Zr", "1a", 0.7652, 0.7416, 0.371], ["Zr", "1a", 0.7814, 0.245, 0.6187], ["Zr", "1a", 0.7889, 0.2263, 0.8765], ["Zr", "1a", 0.7811, 0.7549, 0.1265], ["Zr", "1a", 0.7728, 0.7603, 0.6146], ["Zr", "1a", 0.7983, 0.2146, 0.1203], ["S", "1a", 0.0254, 0.4929, 0.8709], ["S", "1a", 0.0264, 0.9895, 0.8768], ["S", "1a", 0.0263, 0.9903, 0.6233], ["S", "1a", 0.0272, 0.5113, 0.6256], ["S", "1a", 0.0314, 0.4996, 0.1198], ["S", "1a", 0.052, 0.9656, 0.1214], ["S", "1a", 0.2736, 0.2399, 0.7443], ["S", "1a", 0.2696, 0.7409, 0.2492], ["S", "1a", 0.2626, 0.7547, 0.7455], ["S", "1a", 0.2728, 0.7645, -0.0007], ["S", "1a", 0.2816, 0.2258, 0.9969], ["S", "1a", 0.269, 0.7428, 0.4954], ["S", "1a", 0.2831, 0.2356, 0.493], ["S", "1a", 0.2907, 0.2362, 0.2471], ["S", "1a", 0.5126, 0.9954, 0.6255], ["S", "1a", 0.5242, 0.9886, 0.119], ["S", "1a", 0.5362, 0.4798, 0.1171], ["S", "1a", 0.5238, 0.4921, 0.6245], ["S", "1a", 0.53, 0.4883, 0.8716], ["S", "1a", 0.5256, 0.9931, 0.8715], ["S", "1a", 0.5335, 0.4853, 0.3708], ["S", "1a", 0.5286, -0.0064, 0.3748], ["S", "1a", 0.771, 0.7344, 0.2479], ["S", "1a", 0.7685, 0.719, 0.4935], ["S", "1a", 0.7686, 0.2448, 0.4947], ["S", "1a", 0.773, 0.2678, -0.0016], ["S", "1a", 0.7779, 0.7239, 0.9964], ["S", "1a", 0.7824, 0.24, 0.2435], ["S", "1a", 0.777, 0.7448, 0.7437], ["S", "1a", 0.7723, 0.2445, 0.7471], ["S", "1a", 1.021, 0.4872, 0.3723], ["S", "1a", 1.0305, -0.0104, 0.3704]], "relaxed_in": "r²SCAN", "starting_structure": "a calculated one from the Materials Project", "slab": {"atoms": 55, "thickness_A": 20.8, "surface_cell": {"a": 7.32, "b": 7.31, "gamma": 89.4}}}, "ground_state": {"method": "r²SCAN", "program": "dft", "energy_above_hull_meV_per_atom": 58, "magnetic_order": "none"}, "notes_on_the_results": {"notes": ["Another cut of this face gives 0.61 J/m², as the mean of its two sides.", "The remaining notes are on the crystal's structure and ground state.", "The crystal's relaxation moved far from the starting structure."]}, "run_times": {"this_property": ["The learned potential PET-OMat, first guess at the structure, which DFT may not use (55 atoms): 11 s on 4 vCPUs (Intel Xeon).", "The learned potential PET-OMat, screening and relaxations of candidate slabs, 4 runs: from 79 s (at most 112 atoms, 1 face) to 8.1 min (at most 112 atoms, 13 faces) on 16 vCPUs, summing to 12 min.", "r²SCAN relaxation in a fixed cell (55 atoms, 25 k-points, cell with vacuum, 8 steps): 7 s on one H100 GPU.", "r²SCAN relaxation in a fixed cell, 3 runs (cell with vacuum): from 1.9 min (55 atoms, 25 k-points, 7 steps) to 9.8 min (110 atoms, 10 k-points, 7 steps) on 16 vCPUs (Intel Xeon), summing to 17 min.", "r²SCAN single point, 7 runs: from 79 s (55 atoms, 64 k-points, cell with vacuum) to 9.6 min (55 atoms, 216 k-points) on 16 vCPUs, summing to 42 min.", "Together these used 19 vCPU-hours and 7 s of an H100.", "These runs were for 4 cuts of its faces together."]}}